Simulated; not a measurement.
{"subject": "A substitution in water: the Si–O bond of CCO[Si:1](OCC)(OCC)[O:2]CC, attacked in water by H₃O⁺ (hydrolysis), with 3 further water molecules", "context": "The etchant is met in acid baths. Clusters and etchants are crossed systematically, so this needn't be a workable etch, and one step's rate isn't a film's etch rate.", "cluster_smiles": "CCO[Si:1](OCC)(OCC)[O:2]CC", "etchant_smiles": "[OH3+:3]", "numbered_atoms": "1 is the centre, 2 leaves it, and 3 or an atom like it attacks. Protons on N, O, S and halogens are free to move, so the names are of the starting forms.", "total_charge": 1, "method": {"search": "A learned potential (OrbMol-v2), with a correction for the solvent that we fitted to DFT, searched at random for the complexes, intermediates and saddles, with protons passing directly or by way of the other molecules. It kept only paths on which the named etchant breaks the named bond, though a water may bind the centre too, and which leave the cluster's other bonds whole. So an attack by another of the molecules, on another bond or on a capping group may be faster. Most of that search ran on a quicker network that we taught to copy the potential, which then refined the lowest. All structures are closed shells, so no path by way of radicals, or of the solid's own electrons and holes, was searched.", "structures_and_vibrations": "B3LYP-D4 in PySCF, in a C-PCM continuum of water with SMD's radii (but at least 2 Å for metals), then converged the lowest candidates, followed each saddle downhill to both its ends by relaxations in short steps, and gave the vibrations, by differences of its forces. Its basis is def2-SVP on H to F, and def2-TZVP on heavier atoms without the main groups' f functions, with diffuse functions on N, chalcogens and halogens. Every structure, vibration and energy here is from DFT or beyond. ", "energies": "Final energies are single points by PySCF, in the def2-TZVPD basis with density fitting, in SMD's continuum of water at 25 °C, with SMD18's radii for Br and I and at least 2 Å for each metal. Elements past Kr have def2's scalar-relativistic core potentials, and there is no other relativity, no spin–orbit coupling and no counterpoise correction. The second continuum is C-PCM, with 1.2 times the van der Waals radii (1.32 Å for H, and at least 2.4 Å for metals) and no surface tensions. The values in a vacuum are on the same structures. There most ions with two or more negative charges don't bind their last electrons, which only the basis holds in. CCSD(T) is a composite estimate of its basis limit in a vacuum, with ωB97M-V's solvation energy added: Hartree–Fock in quadruple zeta, MP2's correlation extrapolated from triple and quadruple zeta (both by PySCF), and Psi4's DLPNO-CCSD(T) less its local MP2 in triple zeta, with its normal cut-offs, but for a tight one on pairs and looser ones on triples. The bases are jun-cc-pV(n+d)Z for H, B to F and Al to Cl, cc-pwCVnZ for the d block, and aug-cc-pwCVnZ less its highest diffuse shell for the heavier p block, with core potentials from Cu on. The d block's outer cores and the heavier p block's d shells are correlated, and other cores are frozen. On 14 small reactions of ours, the local approximation was 0.014 eV (0.6% of their mean size) from canonical CCSD(T) on average, and at most 0.04 eV (3%), and bound every complex a little too weakly.", "charges_and_bond_orders": "Charges, Wiberg's bond orders (both in intrinsic atomic orbitals) and frontier levels are ωB97M-V's in SMD. Atoms are numbered by their lines in that point's own structure, and angles are in degrees.", "free_energies": "A free energy adds to each method's energy the zero-point and thermal terms of a rigid rotor and harmonic oscillator, with Grimme's free-rotor entropy for soft modes, at 1 mol/L. Each state is the lowest arrangement that was found for it, with no symmetry number or entropy of conformers, so values are for one bond. Changes of conformer and of hydrogen bonds, the moves of protons away from an intermediate's centre or within the reactants' and products' complexes, and a metal's uptake of water are all taken to be fast.", "barriers_and_rates": "The barrier is the largest rise in free energy along the path, from the separate reactants, their complex, or any intermediate that is reached before that rise's top. B3LYP-D4, with estimated thermal terms, judges which minima off the path are so reached. But where such a minimum seemed deep enough to raise the barrier, and its way in lay within about 30 kJ/mol of that top, ωB97M-V at 25 °C settles it for all methods. Every method's barrier is along the path that is lowest by ωB97M-V, which needn't be its own lowest. Rates are Eyring's, with no tunnelling or recrossing. The continuum is that of pure water at 25 °C at every temperature, which is a rough stand-in for a hot or concentrated bath, and its own entropy is counted in the energy. Bringing molecules together costs a gas's entropy here, so a barrier from the separate reactants probably grows too fast with temperature, by roughly 15 kJ/mol in 100 K, and these rates give no reliable activation energy."}, "known_errors": "These calculations missed their check against measurements, in every method. On 31 measured rates of molecules in water, ωB97M-V's barriers are 13 kJ/mol (17%) off on average, which is over a hundredfold in rate. It orders 49 of 53 clearly different pairs of molecules' rates rightly, but its differences are about as far off as the measured ones are large. Against 19 etch rates of Si, Ge and their compounds, each taken as one site's barrier, it's 27 kJ/mol (30%) off, and orders only 16 of 21 clear pairs rightly, so it doesn't predict selectivities. Its 22 activation energies are 30 kJ/mol (51%) too low on average. No molecule tested an oxidation, fluoride's attack on Si, or any bond of Si or Ge but Si–O, and nothing tested HfO₂, ZrO₂, a low-k film or any III–V compound but AlN. For Si–O bonds, ωB97M-V's barriers are 13 kJ/mol (19%) too high on average for four methylsiloxanes with H₃O⁺ and OH⁻, but 30 (30%) too low against six etch rates of silica. H₃O⁺ has to stay beside the bond, and one of its own few waters attacks, so its barrier is probably higher than in a bath. Water's own path also runs in such a bath, so a barrier above water's doesn't mean that this etchant slows the step. In our own tests, three new searches in place of the one, with an earlier and less thorough way of following them up, moved 102 barriers by 4 kJ/mol (6%) on average, 13 of them by over 10, and by at most 26. Converging and vibrating the structures again in a triple-zeta basis on every atom moved 21 smaller cases' barriers by 1.2 kJ/mol (1.4%) on average, and by at most 4. The forces leave out the grid's response. Adding it, on a finer grid, moved 34 structures' free energies by 0.3 kJ/mol on average (0.4% of a typical barrier), and by at most 3.", "separate_reactants": {"about": "The zero of every level is the cluster alone at 1 mol/L, and the etchant together with its waters at 1 mol/L, each in the continuum.", "cluster": {"centre": "Si4", "centre's_charge": 1.89, "centre's_neighbours": [{"atoms": "Si4–O11", "group": "O(C), which leaves", "length_ang": 1.631, "bond_order": 0.75, "charge": -0.76, "hydrogen_bonds_accepted": 0}, {"atoms": "Si4–O3", "group": "O(C)", "length_ang": 1.629, "bond_order": 0.74, "charge": -0.76, "hydrogen_bonds_accepted": 0, "angle_from_the_leaving_atom": 115}, {"atoms": "Si4–O5", "group": "O(C)", "length_ang": 1.63, "bond_order": 0.74, "charge": -0.76, "hydrogen_bonds_accepted": 0, "angle_from_the_leaving_atom": 107}, {"atoms": "Si4–O8", "group": "O(C)", "length_ang": 1.631, "bond_order": 0.74, "charge": -0.76, "hydrogen_bonds_accepted": 0, "angle_from_the_leaving_atom": 106}], "highest_filled_eV": -10.407, "lowest_empty_eV": 1.136}, "etchant_with_its_waters": {"molecules": "H₃O⁺ + 3 H₂O", "highest_filled_eV": -12.24, "imaginary_modes_counted_as_real_per_cm": ["30i"]}}, "mechanism": "associative: the centre takes a new group, and the bond breaks afterwards", "lowest_path_found": [{"point": "the reactants' complex", "molecules": "SiC₈H₂₀O₄ + H₃O⁺ + 3 H₂O", "free_energy_at_25_C_kJ_per_mol": {"ωB97M-V": 19.4, "PBE0-D3(BJ)": 10.5, "r²SCAN-D4": 12.4, "LC-ωPBE-D3(BJ)": 19.4, "ωB97M-V in C-PCM": 22.8}, "energy_without_thermal_terms_by_ωB97M-V_kJ_per_mol": -58.3, "centre": "Si4", "centre's_charge": 1.91, "centre's_neighbours": [{"atoms": "Si4–O11", "group": "O(C), which leaves", "length_ang": 1.634, "bond_order": 0.72, "charge": -0.73, "hydrogen_bonds_accepted": 1}, {"atoms": "Si4–O3", "group": "O(C)", "length_ang": 1.63, "bond_order": 0.73, "charge": -0.73, "hydrogen_bonds_accepted": 1, "angle_from_the_leaving_atom": 108}, {"atoms": "Si4–O5", "group": "O(C)", "length_ang": 1.62, "bond_order": 0.77, "charge": -0.76, "hydrogen_bonds_accepted": 0, "angle_from_the_leaving_atom": 113}, {"atoms": "Si4–O8", "group": "O(C)", "length_ang": 1.636, "bond_order": 0.72, "charge": -0.73, "hydrogen_bonds_accepted": 1, "angle_from_the_leaving_atom": 107}]}, {"point": "saddle 1", "what": "Between the two ends of its descents, Si4–O17 forms and H40 moves from O14 to O11.", "unstable_mode_per_cm": "177i", "that_mode_mostly_changes": ["Si4–O17"], "free_energy_at_25_C_kJ_per_mol": {"ωB97M-V": 78.6, "PBE0-D3(BJ)": 86.0, "r²SCAN-D4": 81.1, "LC-ωPBE-D3(BJ)": 86.4, "ωB97M-V in C-PCM": 74.7}, "energy_without_thermal_terms_by_ωB97M-V_kJ_per_mol": 5.0, "centre": "Si4", "centre's_charge": 1.87, "centre's_neighbours": [{"atoms": "Si4–O11", "group": "OH(C), which leaves", "length_ang": 1.783, "bond_order": 0.49, "charge": -0.57, "hydrogen_bonds_accepted": 0}, {"atoms": "Si4–O3", "group": "O(C)", "length_ang": 1.62, "bond_order": 0.77, "charge": -0.75, "hydrogen_bonds_accepted": 0, "angle_from_the_leaving_atom": 95}, {"atoms": "Si4–O5", "group": "O(C)", "length_ang": 1.633, "bond_order": 0.72, "charge": -0.73, "hydrogen_bonds_accepted": 1, "angle_from_the_leaving_atom": 97}, {"atoms": "Si4–O8", "group": "O(C)", "length_ang": 1.605, "bond_order": 0.8, "charge": -0.74, "hydrogen_bonds_accepted": 0, "angle_from_the_leaving_atom": 95}, {"atoms": "Si4–O17", "group": "OH₂", "length_ang": 2.32, "bond_order": 0.21, "charge": -0.73, "hydrogen_bonds_accepted": 0, "angle_from_the_leaving_atom": 174}], "other_changing_bonds": [{"atoms": "O11–H40", "length_ang": 1.048, "bond_order": 0.6}, {"atoms": "O14–H40", "length_ang": 1.473, "bond_order": 0.22}], "other_imaginary_modes_counted_as_real_per_cm": ["28i"]}, {"point": "intermediate 1", "what": "an adduct", "molecules": "SiC₈H₂₃O₅⁺ + 3 H₂O", "free_energy_at_25_C_kJ_per_mol": {"ωB97M-V": 60.6, "PBE0-D3(BJ)": 66.0, "r²SCAN-D4": 63.0, "LC-ωPBE-D3(BJ)": 64.1, "ωB97M-V in C-PCM": 61.7}, "energy_without_thermal_terms_by_ωB97M-V_kJ_per_mol": -13.4, "centre": "Si4", "centre's_charge": 1.86, "centre's_neighbours": [{"atoms": "Si4–O11", "group": "OH(C), which leaves", "length_ang": 1.847, "bond_order": 0.43, "charge": -0.56, "hydrogen_bonds_accepted": 0}, {"atoms": "Si4–O3", "group": "O(C)", "length_ang": 1.638, "bond_order": 0.74, "charge": -0.75, "hydrogen_bonds_accepted": 0, "angle_from_the_leaving_atom": 86}, {"atoms": "Si4–O5", "group": "O(C)", "length_ang": 1.638, "bond_order": 0.75, "charge": -0.75, "hydrogen_bonds_accepted": 0, "angle_from_the_leaving_atom": 96}, {"atoms": "Si4–O8", "group": "O(C)", "length_ang": 1.649, "bond_order": 0.69, "charge": -0.74, "hydrogen_bonds_accepted": 1, "angle_from_the_leaving_atom": 89}, {"atoms": "Si4–O17", "group": "OH₂", "length_ang": 1.907, "bond_order": 0.4, "charge": -0.69, "hydrogen_bonds_accepted": 0, "angle_from_the_leaving_atom": 177}]}, {"point": "saddle 2", "what": "Between the two ends of its descents, Si4–O11 breaks and H46 moves from O17 to O15.", "unstable_mode_per_cm": "138i", "that_mode_mostly_changes": ["Si4–O11"], "free_energy_at_25_C_kJ_per_mol": {"ωB97M-V": 74.4, "PBE0-D3(BJ)": 78.0, "r²SCAN-D4": 76.3, "LC-ωPBE-D3(BJ)": 78.7, "ωB97M-V in C-PCM": 74.7}, "energy_without_thermal_terms_by_ωB97M-V_kJ_per_mol": 2.0, "centre": "Si4", "centre's_charge": 1.87, "centre's_neighbours": [{"atoms": "Si4–O11", "group": "OH(C), which leaves", "length_ang": 2.257, "bond_order": 0.22, "charge": -0.57, "hydrogen_bonds_accepted": 0}, {"atoms": "Si4–O3", "group": "O(C)", "length_ang": 1.63, "bond_order": 0.72, "charge": -0.73, "hydrogen_bonds_accepted": 1, "angle_from_the_leaving_atom": 85}, {"atoms": "Si4–O5", "group": "O(C)", "length_ang": 1.622, "bond_order": 0.77, "charge": -0.74, "hydrogen_bonds_accepted": 0, "angle_from_the_leaving_atom": 83}, {"atoms": "Si4–O8", "group": "O(C)", "length_ang": 1.624, "bond_order": 0.77, "charge": -0.75, "hydrogen_bonds_accepted": 0, "angle_from_the_leaving_atom": 78}, {"atoms": "Si4–O17", "group": "OH₂", "length_ang": 1.769, "bond_order": 0.52, "charge": -0.72, "hydrogen_bonds_accepted": 0, "angle_from_the_leaving_atom": 176}], "other_changing_bonds": [{"atoms": "O15–H46", "length_ang": 1.491, "bond_order": 0.21}, {"atoms": "O17–H46", "length_ang": 1.041, "bond_order": 0.61}]}, {"point": "the products' complex", "molecules": "SiC₆H₁₆O₄ + C₂H₆O + H₃O⁺ + 2 H₂O", "energy_without_thermal_terms_by_ωB97M-V_kJ_per_mol": -54.1, "centre": "Si4", "centre's_charge": 1.91, "centre's_neighbours": [{"atoms": "Si4–O11", "group": "OH(C), which leaves", "length_ang": 4.484, "bond_order": 0, "charge": -0.58, "hydrogen_bonds_accepted": 1}, {"atoms": "Si4–O3", "group": "O(C)", "length_ang": 1.647, "bond_order": 0.7, "charge": -0.72, "hydrogen_bonds_accepted": 1}, {"atoms": "Si4–O5", "group": "O(C)", "length_ang": 1.639, "bond_order": 0.72, "charge": -0.74, "hydrogen_bonds_accepted": 1}, {"atoms": "Si4–O8", "group": "O(C)", "length_ang": 1.623, "bond_order": 0.76, "charge": -0.76, "hydrogen_bonds_accepted": 0}, {"atoms": "Si4–O16", "group": "OH", "length_ang": 1.623, "bond_order": 0.79, "charge": -0.92, "hydrogen_bonds_accepted": 0}]}], "barrier": {"range_over_the_methods_kJ_per_mol": 11.7, "that_range_as_percent_of_ωB97M-V's_barrier": 15, "by_ωB97M-V_it_runs": "from the separate reactants to saddle 1", "its_parts_by_ωB97M-V_kJ_per_mol": {"energy_in_a_vacuum": -69.0, "the_continuum": 74.0, "zero_point_energy": 13.7, "thermal_enthalpy": -3.5, "minus_T_times_entropy": 63.4}, "the_same_rise_by_the_structures'_B3LYP-D4_kJ_per_mol": 85.0}, "rates": [{"celsius": 25, "barrier_by_ωB97M-V_kJ_per_mol": 78.6, "log10_of_the_rate_per_second_with_1_mol_per_L_of_etchant": {"ωB97M-V": -1.0, "PBE0-D3(BJ)": -2.3, "r²SCAN-D4": -1.4, "LC-ωPBE-D3(BJ)": -2.4, "ωB97M-V in C-PCM": -0.3}, "log10_of_the_dilute_rate_constant_from_the_separate_reactants_by_ωB97M-V_L_per_mol_s": -1.0}, {"celsius": 80, "barrier_by_ωB97M-V_kJ_per_mol": 89.7, "log10_of_the_rate_per_second_with_1_mol_per_L_of_etchant": {"ωB97M-V": -0.4, "PBE0-D3(BJ)": -1.5, "r²SCAN-D4": -0.8, "LC-ωPBE-D3(BJ)": -1.6, "ωB97M-V in C-PCM": 0.1}}, {"celsius": 160, "barrier_by_ωB97M-V_kJ_per_mol": 105.7, "log10_of_the_rate_per_second_with_1_mol_per_L_of_etchant": {"ωB97M-V": 0.2, "PBE0-D3(BJ)": -0.7, "r²SCAN-D4": -0.1, "LC-ωPBE-D3(BJ)": -0.7, "ωB97M-V in C-PCM": 0.6}}], "another_path": {"mechanism": "associative: the centre takes a new group, and the bond breaks afterwards", "points": ["the reactants' complex", "saddle 1", "intermediate 1", {"point": "saddle 3", "what": "Between the two ends of its descents, H40 moves from O14 to O15.", "unstable_mode_per_cm": "400i", "that_mode_mostly_changes": ["O14–H40", "O15–H40"], "free_energy_at_25_C_kJ_per_mol": {"ωB97M-V": 70.2, "PBE0-D3(BJ)": 70.5, "r²SCAN-D4": 65.5, "LC-ωPBE-D3(BJ)": 71.7, "ωB97M-V in C-PCM": 70.3}, "energy_without_thermal_terms_by_ωB97M-V_kJ_per_mol": 5.3, "note": "By ωB97M-V, with the thermal terms, it lies under a neighbouring minimum, and so is no barrier from that side.", "centre": "Si4", "centre's_charge": 1.87, "centre's_neighbours": [{"atoms": "Si4–O11", "group": "OH(C), which leaves", "length_ang": 1.999, "bond_order": 0.33, "charge": -0.54, "hydrogen_bonds_accepted": 0}, {"atoms": "Si4–O3", "group": "O(C)", "length_ang": 1.638, "bond_order": 0.75, "charge": -0.75, "hydrogen_bonds_accepted": 0, "angle_from_the_leaving_atom": 91}, {"atoms": "Si4–O5", "group": "O(C)", "length_ang": 1.662, "bond_order": 0.68, "charge": -0.74, "hydrogen_bonds_accepted": 1, "angle_from_the_leaving_atom": 81}, {"atoms": "Si4–O8", "group": "O(C)", "length_ang": 1.638, "bond_order": 0.73, "charge": -0.76, "hydrogen_bonds_accepted": 0, "angle_from_the_leaving_atom": 84}, {"atoms": "Si4–O14", "group": "OH", "length_ang": 1.768, "bond_order": 0.53, "charge": -0.78, "hydrogen_bonds_accepted": 1, "angle_from_the_leaving_atom": 177}], "other_changing_bonds": [{"atoms": "O14–H40", "length_ang": 1.253, "bond_order": 0.37}, {"atoms": "O15–H40", "length_ang": 1.164, "bond_order": 0.46}]}, {"point": "intermediate 2", "what": "an adduct", "molecules": "SiC₈H₂₂O₅ + H₃O⁺ + 2 H₂O", "free_energy_at_25_C_kJ_per_mol": {"ωB97M-V": 74.0, "PBE0-D3(BJ)": 76.6, "r²SCAN-D4": 69.6, "LC-ωPBE-D3(BJ)": 76.6, "ωB97M-V in C-PCM": 81.8}, "energy_without_thermal_terms_by_ωB97M-V_kJ_per_mol": -2.3, "centre": "Si4", "centre's_charge": 1.85, "centre's_neighbours": [{"atoms": "Si4–O11", "group": "OH(C), which leaves", "length_ang": 1.991, "bond_order": 0.33, "charge": -0.56, "hydrogen_bonds_accepted": 0}, {"atoms": "Si4–O3", "group": "O(C)", "length_ang": 1.725, "bond_order": 0.6, "charge": -0.74, "hydrogen_bonds_accepted": 1, "angle_from_the_leaving_atom": 175}, {"atoms": "Si4–O5", "group": "O(C)", "length_ang": 1.686, "bond_order": 0.63, "charge": -0.7, "hydrogen_bonds_accepted": 1, "angle_from_the_leaving_atom": 84}, {"atoms": "Si4–O8", "group": "O(C)", "length_ang": 1.644, "bond_order": 0.73, "charge": -0.75, "hydrogen_bonds_accepted": 0, "angle_from_the_leaving_atom": 85}, {"atoms": "Si4–O15", "group": "OH", "length_ang": 1.664, "bond_order": 0.73, "charge": -0.9, "hydrogen_bonds_accepted": 0, "angle_from_the_leaving_atom": 84}], "imaginary_modes_counted_as_real_per_cm": ["17i"]}, {"point": "saddle 4", "what": "Between the two ends of its descents, H38 moves from O14 to O3 and H43 moves from O16 to O14.", "unstable_mode_per_cm": "551i", "that_mode_mostly_changes": ["O14–H43", "O16–H43"], "free_energy_at_25_C_kJ_per_mol": {"ωB97M-V": 68.7, "PBE0-D3(BJ)": 69.8, "r²SCAN-D4": 61.2, "LC-ωPBE-D3(BJ)": 69.9, "ωB97M-V in C-PCM": 76.1}, "energy_without_thermal_terms_by_ωB97M-V_kJ_per_mol": 1.5, "note": "By ωB97M-V, with the thermal terms, it lies under a neighbouring minimum, and so is no barrier from that side.", "centre": "Si4", "centre's_charge": 1.84, "centre's_neighbours": [{"atoms": "Si4–O11", "group": "OH(C), which leaves", "length_ang": 1.951, "bond_order": 0.35, "charge": -0.56, "hydrogen_bonds_accepted": 0}, {"atoms": "Si4–O3", "group": "O(C)", "length_ang": 1.743, "bond_order": 0.57, "charge": -0.72, "hydrogen_bonds_accepted": 1, "angle_from_the_leaving_atom": 176}, {"atoms": "Si4–O5", "group": "O(C)", "length_ang": 1.68, "bond_order": 0.66, "charge": -0.71, "hydrogen_bonds_accepted": 1, "angle_from_the_leaving_atom": 86}, {"atoms": "Si4–O8", "group": "O(C)", "length_ang": 1.647, "bond_order": 0.71, "charge": -0.76, "hydrogen_bonds_accepted": 0, "angle_from_the_leaving_atom": 85}, {"atoms": "Si4–O15", "group": "OH", "length_ang": 1.667, "bond_order": 0.73, "charge": -0.9, "hydrogen_bonds_accepted": 0, "angle_from_the_leaving_atom": 85}], "other_changing_bonds": [{"atoms": "O3–H38", "length_ang": 1.591, "bond_order": 0.16}, {"atoms": "O14–H43", "length_ang": 1.236, "bond_order": 0.4}, {"atoms": "O16–H43", "length_ang": 1.186, "bond_order": 0.44}], "other_imaginary_modes_counted_as_real_per_cm": ["9i"]}, {"point": "intermediate 3", "what": "an adduct", "molecules": "SiC₈H₂₃O₅⁺ + 3 H₂O", "free_energy_at_25_C_kJ_per_mol": {"ωB97M-V": 53.7, "PBE0-D3(BJ)": 60.9, "r²SCAN-D4": 54.8, "LC-ωPBE-D3(BJ)": 59.5, "ωB97M-V in C-PCM": 50.6}, "energy_without_thermal_terms_by_ωB97M-V_kJ_per_mol": -26.0, "centre": "Si4", "centre's_charge": 1.86, "centre's_neighbours": [{"atoms": "Si4–O11", "group": "OH(C), which leaves", "length_ang": 1.875, "bond_order": 0.41, "charge": -0.56, "hydrogen_bonds_accepted": 0}, {"atoms": "Si4–O3", "group": "OH(C)", "length_ang": 1.878, "bond_order": 0.41, "charge": -0.56, "hydrogen_bonds_accepted": 0, "angle_from_the_leaving_atom": 175}, {"atoms": "Si4–O5", "group": "O(C)", "length_ang": 1.652, "bond_order": 0.69, "charge": -0.74, "hydrogen_bonds_accepted": 1, "angle_from_the_leaving_atom": 89}, {"atoms": "Si4–O8", "group": "O(C)", "length_ang": 1.626, "bond_order": 0.74, "charge": -0.76, "hydrogen_bonds_accepted": 0, "angle_from_the_leaving_atom": 91}, {"atoms": "Si4–O15", "group": "OH", "length_ang": 1.651, "bond_order": 0.75, "charge": -0.89, "hydrogen_bonds_accepted": 0, "angle_from_the_leaving_atom": 92}]}, {"point": "saddle 5", "what": "Between the two ends of its descents, Si4–O11 breaks and H38 moves from O5 to O14.", "unstable_mode_per_cm": "154i", "that_mode_mostly_changes": ["Si4–O11"], "free_energy_at_25_C_kJ_per_mol": {"ωB97M-V": 69.8, "PBE0-D3(BJ)": 74.5, "r²SCAN-D4": 72.7, "LC-ωPBE-D3(BJ)": 75.1, "ωB97M-V in C-PCM": 64.5}, "energy_without_thermal_terms_by_ωB97M-V_kJ_per_mol": -1.7, "centre": "Si4", "centre's_charge": 1.86, "centre's_neighbours": [{"atoms": "Si4–O11", "group": "OH(C), which leaves", "length_ang": 2.273, "bond_order": 0.22, "charge": -0.58, "hydrogen_bonds_accepted": 0}, {"atoms": "Si4–O3", "group": "O(C)", "length_ang": 1.62, "bond_order": 0.77, "charge": -0.74, "hydrogen_bonds_accepted": 0, "angle_from_the_leaving_atom": 85}, {"atoms": "Si4–O5", "group": "OH(C)", "length_ang": 1.781, "bond_order": 0.49, "charge": -0.58, "hydrogen_bonds_accepted": 0, "angle_from_the_leaving_atom": 177}, {"atoms": "Si4–O8", "group": "O(C)", "length_ang": 1.636, "bond_order": 0.72, "charge": -0.73, "hydrogen_bonds_accepted": 1, "angle_from_the_leaving_atom": 83}, {"atoms": "Si4–O17", "group": "OH", "length_ang": 1.617, "bond_order": 0.81, "charge": -0.9, "hydrogen_bonds_accepted": 0, "angle_from_the_leaving_atom": 83}], "other_changing_bonds": [{"atoms": "O5–H38", "length_ang": 1.057, "bond_order": 0.58}, {"atoms": "O14–H38", "length_ang": 1.436, "bond_order": 0.24}]}, "the products' complex"], "barrier_at_25_C_kJ_per_mol": {"ωB97M-V": 78.6, "PBE0-D3(BJ)": 86.0, "r²SCAN-D4": 81.1, "LC-ωPBE-D3(BJ)": 86.4, "ωB97M-V in C-PCM": 81.8}}, "net_reaction": {"about": "That bond's reaction with the neutral reagent, between separate molecules in the continuum with no explicit water, each at 1 mol/L but for water, which is pure. Against eight measured equilibria, ωB97M-V's net reactions are 28 kJ/mol (109%) too favourable for the four in which HF replaces a borate's OH, and 6 (47%) off on average for the rest.", "smiles": "CCO[Si](OCC)(OCC)OCC + O >> CCO + CCO[Si](O)(OCC)OCC", "free_energy_at_25_C_kJ_per_mol": {"PBE0-D3(BJ)": -16.5, "r²SCAN-D4": -15.8, "LC-ωPBE-D3(BJ)": -14.1, "CCSD(T)": -14.7, "ωB97M-V in C-PCM": -14.1}, "energy_without_thermal_terms_by_ωB97M-V_kJ_per_mol": 3.5}, "starts_in_the_search": 8761, "series": ["CCO[Si:1](OCC)(OCC)[O:2]CC with each etchant"], "structures_ang": {"the separate cluster": ["C -0.805 -3.334 -0.642", "C -1.309 -2.019 -1.205", "O -1.179 -0.962 -0.239", "Si -0.038 0.200 -0.204", "O -0.199 0.966 1.226", "C -0.541 0.400 2.502", "C 0.486 -0.608 2.987", "O 1.400 -0.530 -0.443", "C 2.644 0.073 -0.836", "C 3.176 1.041 0.206", "O -0.175 1.327 -1.375", "C -1.100 2.424 -1.444", "C -2.546 1.965 -1.515", "H 0.268 -3.275 -0.402", "H -0.951 -4.139 -1.380", "H -1.354 -3.602 0.275", "H -0.763 -1.755 -2.127", "H -2.377 -2.088 -1.463", "H -0.616 1.245 3.202", "H -1.538 -0.066 2.430", "H 0.209 -0.965 3.992", "H 1.488 -0.154 3.044", "H 0.536 -1.482 2.319", "H 3.350 -0.756 -0.991", "H 2.506 0.582 -1.804", "H 3.295 0.543 1.182", "H 2.502 1.902 0.335", "H 4.159 1.424 -0.111", "H -0.830 2.996 -2.344", "H -0.943 3.079 -0.570", "H -2.701 1.286 -2.368", "H -3.206 2.838 -1.642", "H -2.848 1.443 -0.594"], "the reactants' complex": ["C 2.226 2.443 1.785", "C 2.052 0.971 2.106", "O 1.495 0.241 0.988", "Si -0.070 0.089 0.557", "O -0.953 -0.160 1.892", "C -2.253 -0.768 2.032", "C -2.165 -2.004 2.903", "O -0.528 1.443 -0.239", "C -1.874 1.954 -0.392", "C -2.663 1.173 -1.424", "O -0.174 -1.148 -0.506", "C 0.136 -2.536 -0.228", "C -1.029 -3.414 -0.634", "O 3.347 -0.538 -0.867", "O 0.122 -0.677 -3.166", "O 1.288 2.809 -1.729", "O 2.252 0.706 -2.826", "H 2.704 2.950 2.639", "H 1.257 2.929 1.596", "H 2.866 2.577 0.900", "H 3.020 0.497 2.321", "H 1.401 0.827 2.982", "H -2.919 -0.014 2.479", "H -2.653 -1.021 1.036", "H -3.168 -2.440 3.033", "H -1.765 -1.753 3.899", "H -1.514 -2.763 2.443", "H -1.762 3.006 -0.692", "H -2.372 1.932 0.589", "H -3.661 1.625 -1.542", "H -2.799 0.125 -1.116", "H -2.157 1.190 -2.402", "H 0.363 -2.652 0.843", "H 1.044 -2.786 -0.797", "H -1.928 -3.169 -0.048", "H -0.776 -4.471 -0.456", "H -1.259 -3.289 -1.703", "H 4.218 -0.192 -0.619", "H 0.629 2.380 -1.130", "H 1.404 0.156 -3.026", "H -0.103 -0.852 -2.219", "H -0.607 -0.135 -3.507", "H 2.746 0.208 -2.074", "H 1.924 3.247 -1.141", "H 1.919 1.589 -2.410", "H 2.739 -0.285 -0.130"], "saddle 1": ["C 1.103 -3.188 -1.468", "C 0.918 -2.876 0.006", "O -0.065 -1.849 0.220", "Si -0.043 -0.292 -0.225", "O -0.766 0.671 0.879", "C -1.650 1.788 0.661", "C -1.536 2.749 1.825", "O 0.164 0.256 -1.719", "C -0.591 0.259 -2.938", "C 0.245 0.897 -4.028", "O 1.641 0.002 0.284", "C 2.549 1.047 -0.189", "C 2.065 2.434 0.175", "O 1.917 -0.607 2.712", "O -2.928 -1.944 1.605", "O -0.818 -0.738 3.213", "O -2.201 -0.895 -0.826", "H 0.148 -3.483 -1.929", "H 1.817 -4.019 -1.585", "H 1.502 -2.319 -2.014", "H 0.553 -3.758 0.551", "H 1.871 -2.568 0.465", "H -2.678 1.406 0.566", "H -1.379 2.281 -0.286", "H -0.514 3.146 1.911", "H -1.800 2.249 2.771", "H -2.228 3.593 1.678", "H -0.855 -0.777 -3.196", "H -1.524 0.821 -2.780", "H 0.506 1.935 -3.767", "H -0.322 0.909 -4.972", "H 1.176 0.332 -4.191", "H 3.517 0.814 0.273", "H 2.631 0.907 -1.273", "H 2.815 3.169 -0.156", "H 1.934 2.537 1.262", "H 1.113 2.672 -0.322", "H 1.000 -0.744 3.058", "H 2.365 -1.462 2.810", "H 1.807 -0.245 1.289", "H -2.274 -1.613 2.256", "H -3.790 -1.670 1.954", "H -0.888 -0.071 2.491", "H -1.126 -0.290 4.015", "H -2.824 -0.199 -1.086", "H -2.556 -1.266 0.023"], "intermediate 1": ["C -2.307 1.139 -2.894", "C -1.603 -0.064 -2.301", "O -0.804 0.358 -1.189", "Si -0.187 -0.515 0.052", "O -1.155 -1.309 1.107", "C -2.157 -0.799 1.994", "C -3.397 -0.348 1.242", "O 1.452 -0.611 0.209", "C 2.224 -1.752 0.629", "C 3.506 -1.270 1.278", "O -0.151 1.073 0.994", "C 0.608 1.359 2.198", "C 1.732 2.332 1.914", "O -1.797 2.986 0.479", "O 2.639 0.193 -2.176", "O 1.375 -2.075 -3.019", "O -0.141 -2.142 -0.942", "H -2.988 1.600 -2.160", "H -1.579 1.899 -3.220", "H -2.902 0.832 -3.769", "H -2.340 -0.813 -1.966", "H -0.955 -0.544 -3.050", "H -1.745 0.025 2.596", "H -2.401 -1.622 2.683", "H -4.167 -0.014 1.955", "H -3.170 0.492 0.567", "H -3.813 -1.173 0.643", "H 2.442 -2.378 -0.251", "H 1.630 -2.354 1.333", "H 4.097 -0.664 0.574", "H 3.291 -0.660 2.169", "H 4.116 -2.134 1.586", "H -0.104 1.759 2.934", "H 0.983 0.398 2.569", "H 2.439 1.915 1.182", "H 1.339 3.285 1.527", "H 2.279 2.540 2.848", "H -2.424 2.705 -0.206", "H 1.994 -2.822 -3.040", "H 0.434 -2.168 -1.789", "H 2.319 0.046 -1.258", "H 3.606 0.165 -2.115", "H -0.984 -2.592 -1.116", "H 1.931 -1.277 -2.820", "H -0.816 1.809 0.770", "H -2.347 3.190 1.252"], "saddle 2": ["C 1.378 -2.547 2.114", "C 0.209 -1.583 2.062", "O 0.512 -0.494 1.171", "Si -0.310 0.031 -0.135", "O -0.343 1.649 -0.244", "C 0.013 2.506 -1.338", "C -1.087 2.561 -2.383", "O -1.499 -0.851 -0.801", "C -1.459 -1.951 -1.728", "C -0.906 -3.214 -1.097", "O -1.996 0.364 1.328", "C -2.202 1.567 2.100", "C -1.062 1.759 3.077", "O 0.867 0.009 -3.837", "O 3.374 0.103 -0.636", "O 2.756 0.931 1.872", "O 0.972 -0.346 -1.294", "H 1.155 -3.363 2.820", "H 1.568 -2.987 1.123", "H 2.293 -2.037 2.454", "H 0.003 -1.153 3.054", "H -0.704 -2.092 1.721", "H 0.186 3.501 -0.902", "H 0.962 2.168 -1.782", "H -1.266 1.568 -2.824", "H -2.029 2.921 -1.941", "H -0.798 3.247 -3.194", "H -2.499 -2.103 -2.052", "H -0.875 -1.666 -2.616", "H -0.946 -4.039 -1.826", "H -1.495 -3.503 -0.213", "H 0.143 -3.082 -0.790", "H -3.159 1.461 2.633", "H -2.280 2.425 1.413", "H -0.968 0.895 3.752", "H -1.257 2.654 3.688", "H -0.104 1.902 2.556", "H -2.804 0.157 0.833", "H 1.216 0.885 -4.069", "H -0.050 0.017 -4.157", "H 3.904 -0.707 -0.570", "H 3.298 0.450 0.292", "H 2.555 1.876 1.946", "H 1.884 0.490 1.742", "H 0.887 -0.184 -2.299", "H 1.965 -0.194 -1.022"], "the products' complex": ["C 1.118 -1.858 -2.594", "C 1.896 -1.697 -1.303", "O 1.303 -0.689 -0.444", "Si 0.047 -0.903 0.600", "O 0.197 0.396 1.589", "C -0.705 0.685 2.684", "C -0.048 0.378 4.014", "O 0.218 -2.267 1.463", "C -0.574 -3.469 1.448", "C -0.202 -4.382 0.295", "O -0.125 2.559 -2.244", "C -0.895 3.581 -1.579", "C -1.382 3.148 -0.207", "O 1.969 1.738 -1.130", "O 2.028 2.424 1.339", "O -1.392 -0.958 -0.147", "O -1.674 0.313 -2.524", "H 1.634 -2.582 -3.245", "H 1.046 -0.899 -3.131", "H 0.101 -2.234 -2.404", "H 1.951 -2.643 -0.746", "H 2.922 -1.356 -1.499", "H -0.964 1.752 2.604", "H -1.635 0.108 2.558", "H 0.196 -0.693 4.096", "H -0.731 0.642 4.837", "H 0.879 0.960 4.134", "H -0.394 -3.966 2.413", "H -1.641 -3.198 1.403", "H 0.863 -4.660 0.341", "H -0.803 -5.304 0.344", "H -0.396 -3.898 -0.675", "H -1.741 3.853 -2.231", "H -0.232 4.456 -1.506", "H -2.027 2.258 -0.277", "H -1.967 3.960 0.253", "H -0.538 2.911 0.457", "H 1.748 0.773 -0.922", "H 1.104 2.122 -1.587", "H 2.045 2.160 -0.199", "H 1.386 1.702 1.545", "H 1.563 3.248 1.554", "H -0.689 1.759 -2.381", "H -1.527 -0.469 -0.998", "H -1.343 -0.278 -3.221", "H -2.589 0.516 -2.774"], "saddle 3": ["C -2.541 -2.648 -2.776", "C -1.952 -1.332 -2.306", "O -1.011 -1.589 -1.259", "Si -0.248 -0.593 -0.206", "O -1.154 0.215 0.929", "C -1.833 -0.375 2.053", "C -2.895 0.585 2.552", "O 1.284 -0.072 -0.464", "C 2.491 -0.840 -0.516", "C 3.585 0.004 -1.141", "O -0.765 1.005 -1.290", "C -0.104 1.610 -2.426", "C 0.642 2.868 -2.035", "O 0.237 -1.953 0.815", "O 1.499 -1.631 2.851", "O 2.233 0.833 2.881", "O 0.262 2.390 1.861", "H -3.262 -2.467 -3.588", "H -3.066 -3.161 -1.955", "H -1.753 -3.317 -3.158", "H -2.745 -0.663 -1.934", "H -1.445 -0.818 -3.137", "H -1.097 -0.591 2.843", "H -2.289 -1.329 1.746", "H -3.640 0.789 1.767", "H -3.414 0.148 3.419", "H -2.446 1.541 2.865", "H 2.777 -1.147 0.502", "H 2.323 -1.756 -1.106", "H 4.525 -0.568 -1.182", "H 3.761 0.916 -0.549", "H 3.316 0.303 -2.167", "H -0.875 1.811 -3.183", "H 0.571 0.839 -2.815", "H -0.048 3.615 -1.609", "H 1.112 3.308 -2.928", "H 1.428 2.651 -1.297", "H -0.406 -2.671 0.916", "H -1.426 1.589 -0.886", "H 0.890 -1.797 1.872", "H 2.309 -2.166 2.800", "H 1.796 -0.648 2.888", "H 2.455 1.150 3.770", "H 1.515 1.437 2.552", "H -0.270 2.836 2.537", "H -0.326 1.688 1.498"], "intermediate 2": ["C -0.219 3.965 -0.347", "C 0.381 2.599 -0.068", "O -0.660 1.639 0.144", "Si -0.409 -0.046 -0.126", "O 0.964 -0.125 0.850", "C 2.232 -0.750 0.552", "C 3.363 0.218 0.833", "O -0.120 -0.055 -1.745", "C -0.661 0.814 -2.744", "C -2.119 0.504 -3.038", "O -0.175 -2.018 -0.262", "C -1.010 -2.864 -1.086", "C -0.267 -4.125 -1.477", "O -1.299 2.165 2.709", "O -1.881 -0.452 0.535", "O 0.670 0.715 3.212", "O 0.008 -3.066 2.168", "H -0.838 3.944 -1.258", "H -0.851 4.293 0.494", "H 0.580 4.710 -0.487", "H 1.024 2.637 0.828", "H 1.022 2.281 -0.908", "H 2.320 -1.657 1.171", "H 2.235 -1.060 -0.501", "H 4.328 -0.272 0.626", "H 3.361 0.538 1.887", "H 3.283 1.112 0.196", "H -0.048 0.665 -3.646", "H -0.549 1.865 -2.440", "H -2.485 1.153 -3.850", "H -2.244 -0.545 -3.350", "H -2.749 0.680 -2.151", "H -1.933 -3.091 -0.531", "H -1.274 -2.266 -1.966", "H 0.642 -3.884 -2.051", "H 0.023 -4.708 -0.588", "H -0.916 -4.757 -2.103", "H -1.209 2.063 1.721", "H -0.087 -2.424 0.650", "H -1.162 3.108 2.893", "H -2.425 0.313 0.774", "H 0.416 -0.032 3.783", "H -0.166 1.362 3.117", "H 0.838 0.342 2.250", "H -0.734 -2.762 2.715", "H 0.799 -2.724 2.615"], "saddle 4": ["C -0.308 3.956 -0.310", "C 0.345 2.616 -0.027", "O -0.625 1.691 0.484", "Si -0.434 -0.025 0.250", "O 1.066 -0.050 1.009", "C 2.273 -0.783 0.727", "C 2.803 -0.509 -0.668", "O -0.493 -0.064 -1.396", "C -1.290 0.768 -2.243", "C -1.617 0.019 -3.521", "O -0.249 -1.962 0.125", "C -1.132 -2.805 -0.657", "C -0.357 -3.529 -1.738", "O -0.848 2.434 2.955", "O -1.788 -0.367 1.158", "O 1.177 1.172 3.301", "O 0.204 -3.124 2.435", "H -1.099 3.855 -1.069", "H -0.756 4.376 0.606", "H 0.442 4.672 -0.683", "H 1.157 2.729 0.712", "H 0.801 2.208 -0.943", "H 2.999 -0.455 1.485", "H 2.101 -1.859 0.877", "H 3.766 -1.026 -0.803", "H 2.964 0.569 -0.822", "H 2.108 -0.872 -1.439", "H -0.737 1.694 -2.471", "H -2.216 1.061 -1.721", "H -2.214 0.657 -4.191", "H -0.695 -0.270 -4.051", "H -2.194 -0.894 -3.306", "H -1.614 -3.508 0.038", "H -1.910 -2.161 -1.085", "H 0.115 -2.813 -2.427", "H 0.427 -4.167 -1.301", "H -1.040 -4.170 -2.319", "H -0.904 2.211 1.962", "H -0.066 -2.397 1.011", "H -0.714 3.394 3.020", "H -2.282 0.413 1.448", "H 1.080 0.512 4.008", "H 0.196 1.837 3.240", "H 1.178 0.665 2.419", "H -0.556 -3.021 3.030", "H 0.935 -2.676 2.889"], "intermediate 3": ["C -0.240 3.993 -0.916", "C 0.367 2.680 -0.473", "O -0.667 1.814 0.077", "Si -0.493 -0.056 0.061", "O 0.966 0.101 0.819", "C 2.171 -0.652 0.583", "C 3.366 0.203 0.952", "O -0.506 -0.172 -1.561", "C -1.344 0.516 -2.502", "C -1.627 -0.394 -3.681", "O -0.351 -1.919 0.219", "C -1.075 -2.909 -0.568", "C -0.133 -3.621 -1.514", "O -1.152 2.531 2.525", "O -1.890 -0.034 0.940", "O 0.291 0.278 3.472", "O -0.140 -2.449 2.740", "H -0.996 3.833 -1.700", "H -0.712 4.515 -0.069", "H 0.551 4.642 -1.322", "H 1.137 2.819 0.299", "H 0.816 2.134 -1.312", "H 2.142 -1.570 1.190", "H 2.212 -0.949 -0.476", "H 4.296 -0.367 0.795", "H 3.320 0.503 2.010", "H 3.406 1.112 0.332", "H -0.829 1.431 -2.832", "H -2.282 0.819 -2.011", "H -2.249 0.136 -4.421", "H -0.690 -0.699 -4.173", "H -2.165 -1.300 -3.361", "H -1.539 -3.601 0.148", "H -1.871 -2.380 -1.107", "H 0.326 -2.911 -2.218", "H 0.666 -4.137 -0.959", "H -0.694 -4.371 -2.094", "H -0.707 3.362 2.753", "H -0.217 -2.216 1.184", "H -0.921 2.149 1.006", "H -2.228 -0.883 1.259", "H 0.734 0.309 2.592", "H -0.680 1.834 3.036", "H 0.988 0.448 4.123", "H 0.624 -2.995 2.986", "H 0.016 -1.576 3.167"], "saddle 5": ["C 2.769 -1.162 -1.119", "C 2.513 -0.079 -0.087", "O 1.237 -0.237 0.551", "Si -0.244 0.046 -0.043", "O 0.097 1.626 -0.790", "C -0.162 2.118 -2.140", "C 1.011 1.846 -3.055", "O -1.192 0.583 1.177", "C -2.632 0.574 1.211", "C -3.224 1.665 0.337", "O -0.770 -1.989 0.822", "C -0.280 -2.492 2.073", "C 0.938 -3.384 1.908", "O 1.194 3.325 0.666", "O -1.289 -3.273 -1.532", "O -0.028 2.415 2.876", "O -0.861 -0.582 -1.399", "H 3.776 -1.036 -1.548", "H 2.707 -2.162 -0.663", "H 2.039 -1.107 -1.943", "H 2.573 0.921 -0.546", "H 3.261 -0.124 0.718", "H -0.355 3.194 -2.028", "H -1.081 1.632 -2.484", "H 0.790 2.249 -4.056", "H 1.198 0.766 -3.148", "H 1.924 2.332 -2.680", "H -2.990 -0.421 0.902", "H -2.911 0.720 2.264", "H -2.846 2.655 0.635", "H -2.982 1.503 -0.726", "H -4.321 1.667 0.439", "H -1.098 -3.040 2.572", "H -0.049 -1.609 2.684", "H 1.267 -3.751 2.893", "H 0.700 -4.259 1.282", "H 1.771 -2.838 1.442", "H 0.592 2.344 -0.193", "H -0.709 3.002 3.238", "H 2.150 3.171 0.731", "H -0.646 -3.783 -2.050", "H -2.161 -3.618 -1.784", "H -0.518 1.741 2.348", "H 0.820 3.102 1.563", "H -1.061 -1.542 -1.496", "H -0.916 -2.711 0.177"]}, "run_times": ["search by a learned potential (OrbMol-v2) plus a model of solvation (46 atoms): 1,583 s on 32 vCPUs (AMD EPYC).", "convergence of saddles, with the descents to their ends, by B3LYP-D4 in C-PCM water, in PySCF, 5 runs (46 atoms): 1,265 to 2,008 s each on 16 vCPUs (AMD EPYC).", "relaxation of the lowest candidates by B3LYP-D4 in C-PCM water, in PySCF, 5 runs (46 atoms): 1,058 to 1,342 s each on 16 vCPUs (AMD EPYC, Intel Xeon).", "vibrations by B3LYP-D4 in C-PCM water, in PySCF, 21 runs (33 to 46 atoms): 676 to 2,091 s each on 32 vCPUs (AMD EPYC, Intel Xeon).", "search by a learned potential (OrbMol-v2) plus a model of solvation, 3 runs (13 to 33 atoms): 310 to 941 s each on 16 vCPUs (AMD EPYC).", "relaxation of the lowest candidates by B3LYP-D4 in C-PCM water, in PySCF, 2 runs (27 to 33 atoms): 357 to 435 s each on 8 vCPUs (AMD EPYC).", "relaxation of the lowest candidates by B3LYP-D4 in C-PCM water, in PySCF, 3 runs (3 to 13 atoms): 17 to 107 s each on 4 vCPUs (AMD EPYC).", "vibrations by B3LYP-D4 in C-PCM water, in PySCF, 3 runs (3 to 13 atoms): 7 to 149 s each on 4 vCPUs (AMD EPYC, Intel Xeon).", "search by a learned potential (OrbMol-v2) plus a model of solvation, 2 runs (3 to 9 atoms): 10 to 18 s each on 4 vCPUs (AMD EPYC).", "vibrations by B3LYP-D4 in C-PCM water, in PySCF (27 atoms): 769 s on 16 vCPUs (AMD EPYC).", "def2-TZVPD single points in PySCF, in four functionals in SMD water, and in ωB97M-V also in C-PCM and a vacuum, 10 runs (46 atoms): 820 to 2,962 s each on 16 vCPUs (AMD EPYC, Intel Xeon).", "def2-TZVPD single points in PySCF, in four functionals in SMD water, and in ωB97M-V also in C-PCM and a vacuum (33 atoms): 786 s on 8 vCPUs (AMD EPYC).", "def2-TZVPD single points in PySCF, in four functionals in SMD water, and in ωB97M-V also in C-PCM and a vacuum, 4 runs (3 to 27 atoms): 18 to 870 s each on 4 vCPUs (AMD EPYC, Intel Xeon)."]}